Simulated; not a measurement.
{"formula": "CaHgPb", "space_group": "P6_3/mmc", "property": "phonon-limited electrical resistivity", "method": {"name": "An attempt at harmonic phonons and their coupling to the electrons by linear response in r²SCAN, without spin–orbit coupling", "program": "dft", "known_error": "In our tests, several metals that have been made had an imaginary phonon in PBEsol, and of the 48 that didn't, three had one in r²SCAN."}, "notes": ["The remaining notes are on the crystal's structure and ground state.", "A real form can lie above another if it is made at high pressure or temperature. DFT can also misrank two forms, as r²SCAN puts rutile above anatase, and hcp Co above bcc."], "caution": "The crystal's structure or ground state is in some doubt; see the notes after the results.", "structure": {"cell": {"a": 4.974, "c": 7.978}, "sites": [["Ca", "2a", 0, 0, 0], ["Hg", "2c", "1/3", "2/3", 0.25], ["Pb", "2d", "1/3", "2/3", 0.75]], "relaxed_in": "r²SCAN", "starting_structure": "a calculated one from the Materials Project"}, "values": {"resistivity_300K_microohm_cm": null}, "ground_state": {"method": "r²SCAN", "program": "dft", "energy_above_hull_meV_per_atom": 96, "magnetic_order": "none"}, "notes_on_the_results": {"notes": ["No value is given. In r²SCAN it has an imaginary harmonic phonon, of 8.8i meV at Γ. The crystal may distort, or be held by its atoms' own motion, or the functional may be wrong. In that phonon, Hg has 52% of the atoms' mean square displacement and Pb 47%. That displacement is 100% along c. Of the mean square motion between Hg and its nearest neighbours (Pb), nearly all is across the bonds. Spin–orbit coupling is left out, which may matter with Hg and Pb.", "The remaining notes are on the crystal's structure and ground state.", "The crystal lies 96 meV per atom above another structure of this formula, one built by analogy with a form of CaHgSn, in space group P6_3mc."]}, "run_times": {"this_property": ["r²SCAN single point, 2 runs (6 atoms): 7 s (75 k-points) and 12 s (700 k-points) on 4 vCPUs (Intel Xeon).", "r²SCAN relaxation (6 atoms, 320 k-points, 5 steps): 16 s on 4 vCPUs (Intel Xeon).", "r²SCAN relaxation (6 atoms, 700 k-points, 6 steps): 10 s on 16 vCPUs (Intel Xeon).", "r²SCAN DFPT electron–phonon coupling with its ground state, Boltzmann resistivity and Eliashberg equations, stopped early after an imaginary phonon (6 atoms, 144 k-points, 18-point q-mesh): 1.7 min on 16 vCPUs (Intel Xeon).", "Together these used 33 vCPU-minutes."]}}